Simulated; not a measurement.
{"formula": "In2Te5", "space_group": "C2/c", "property": "orbital make-up of the electronic states", "method": {"name": "r²SCAN+rVV10, with Löwdin's projections of the states", "program": "our DFT code", "known_error": "In our tests on 61 crystals, our DFT code and VASP agreed within 0.05 eV on a centre and 1 point on a share nine times in ten, but another choice of orbitals often changes a share by 10 to 60% of itself, and typically moves a centre by 0.1 eV, or by 0.3 for an early metal's d and 0.7 for a metal's p."}, "notes": ["Our DFT code projects the states on free atoms' orbitals, made orthogonal by Löwdin's method, and our own script averages over energy, so counts and shares are approximate.", "A shell's centre is the mean energy of the middle 80% of its filled states, over all its element's atoms, and its marks are the means around their 10% and 90% points. Its count includes its share of the bonds, so a formally empty shell has one too.", "Energies are from the valence-band top, and states are counted down to −17 eV. A shell may have gaps between its marks, so its centre is a mean and needn't be a level. Weight in a distant band can pull a mark far out, and the centre too.", "The shares of the highest filled and the lowest empty state are means over any states that are degenerate with them. Those within 0.3 eV can differ, since a flatter band nearby can outweigh that state.", "The rest of the states lies in shells that aren't named, such as most elements' outer s, or in no orbital, as between the atoms.", "These states are calculated without spin–orbit coupling, which would split In 5p and Te 5p.", "The remaining notes are on the crystal's structure and ground state.", "Without spin–orbit coupling, a narrow gap in r²SCAN+rVV10 of a compound of Sb, Te, Hg or Tl can be too wide as well as too narrow."], "structure": {"cell": {"a": 16.639, "b": 4.333, "c": 41.329, "beta": 100}, "sites": [["In", "8f", 0.0068, 0.0285, 0.4441], ["In", "8f", 0.1357, 0.4711, 0.6112], ["In", "8f", 0.2028, 0.4279, 0.7789], ["Te", "4e", 0, 0.0924, 0.25], ["Te", "8f", 0.038, 0.0277, 0.1264], ["Te", "8f", 0.0572, 0.4605, 0.8012], ["Te", "8f", 0.0907, 0.4727, 0.5405], ["Te", "8f", 0.1708, 0.0057, 0.4691], ["Te", "8f", 0.1854, 0.4306, 0.7081], ["Te", "8f", 0.1856, 0.458, 0.9187], ["Te", "8f", 0.1984, 0.006, 0.3679]], "relaxed_in": "r²SCAN+rVV10", "starting_structure": "a measured one from the Crystallography Open Database"}, "values": {"filled_shells": {"In 5s": {"electrons_per_atom": 1.1, "centre_eV": -5.8, "lower_mark_eV": -11.1, "upper_mark_eV": -3.2}, "In 5p": {"electrons_per_atom": 1.7, "centre_eV": null, "lower_mark_eV": null, "upper_mark_eV": -1.4}, "Te 5s": {"electrons_per_atom": 1.8, "centre_eV": -10.73, "lower_mark_eV": -12.3, "upper_mark_eV": -6.2}, "Te 5p": {"electrons_per_atom": 4.2, "centre_eV": -2.35, "lower_mark_eV": -5.1, "upper_mark_eV": -0.6}}, "shares_within_0.3_eV_of_the_valence_band_top_percent": {"Te 5p": 89, "Te 5s": 5, "In 5p": 2, "In 5s": 1, "the rest": 2}, "shares_within_0.3_eV_of_the_conduction_band_bottom_percent": {"Te 5p": 57, "In 5s": 29, "In 5p": 7, "Te 5s": 3, "the rest": 4}, "shares_of_the_highest_filled_state_percent": {"Te 5p": 91, "In 5p": 3, "Te 5s": 2, "In 5s": 2, "the rest": 1}, "shares_of_the_lowest_empty_state_percent": {"Te 5p": 51, "In 5s": 34, "In 5p": 6, "Te 5s": 4, "the rest": 4}}, "ground_state": {"method": "r²SCAN+rVV10", "program": "our DFT code", "energy_above_hull_meV_per_atom": 0, "magnetic_order": "none"}, "notes_on_the_results": {"notes": ["Part of In 5p lies far down, among the s bands, which pull its lower mark down to −11.3 eV, and can pull its centre too, which comes out at −4.68 eV, so neither is given as a value."]}, "run_times": {"this_property": ["Our DFT code, r²SCAN+rVV10 single point with density of states (42 atoms, 6×6×6 k-mesh, 13×13×13 k-mesh for the density of states): 80 min on 16 vCPUs (AMD EPYC)."]}}